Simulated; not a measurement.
{"formula": "La5RuAg", "space_group": "C2/c", "property": "Bader charges", "method": {"name": "r²SCAN, with Bader's analysis of the density", "program": "our DFT code", "known_error": "In our tests on over 100 crystals, our DFT code's and VASP's mean charges of an element differed by 0.01 e in the median, and by about 0.3 e at most, in perchlorates, where our DFT code's match a calculation with all the electrons."}, "notes": ["Sites are numbered by element in the order of the structure's list, and are given only where an element's atoms differ by 0.05 e or more.", "A Bader charge is not an oxidation state: in a salt it's usually smaller, and in an alloy it also counts how the atoms share the space.", "Our own script averages the atoms' charges, and gives any maximum of the density on a bond between two like atoms of a non-metal or metalloid to those atoms.", "Electrons between the atoms, as in an electride, count as an atom's unless the density has a maximum there."], "structure": {"cell": {"a": 10.049, "b": 7.38, "c": 12.374, "beta": 107.57}, "sites": [["La", "4e", 0, 0.0282, 0.25], ["La", "8f", 0.119, 0.3205, 0.5591], ["La", "8f", 0.2408, 0.1843, 0.1321], ["Ru", "4a", 0, 0, 0], ["Ag", "4e", 0, 0.4431, 0.25]], "relaxed_in": "r²SCAN", "starting_structure": "a calculated one from the Alexandria database"}, "values": {"mean_charges_e": {"La": 0.71, "Ru": -1.95, "Ag": -1.58}, "charges_of_unlike_sites_e": {"La1": 0.64, "La2": 0.72, "La3": 0.72}, "mean_basin_volumes_Å3": {"La": 30.2, "Ru": 31.6, "Ag": 36.4}}, "ground_state": {"method": "r²SCAN", "program": "our DFT code", "energy_above_hull_meV_per_atom": 104, "magnetic_order": "none"}, "run_times": {"this_property": ["Our DFT code, r²SCAN single point with Bader charges (14 atoms, 243 k-points): 45 s on 16 vCPUs (Intel Xeon)."]}}